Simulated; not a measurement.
{"formula": "C20H12AgN3O3", "space_group": "P-1", "property": "refractive index and optical absorption", "method": {"name": "r²SCAN+rVV10 by independent particles, moved to HSE06's gap, without excitons, local fields, phonons or spin–orbit coupling", "program": "dft", "known_error": "In our tests on 54 crystals with direct gaps over 1.2 eV, it missed the refractive index measured below the gap by 3% on average, while Abbe numbers were about a quarter too high, and absorption near the edge was often only half the measured."}, "notes": ["Local fields would lower the index and the absorption most for light polarised perpendicular to its chains.", "The onsets share the error of HSE06's gap. In our tests on 80 compounds of Cu or Ag, HSE06 missed the measured gap by 0.35 eV on average, and was usually too narrow.", "Coordinates of k are in the reciprocal axes of the conventional cell.", "The remaining notes are on the crystal's structure and ground state.", "r²SCAN+rVV10 puts Cu's and Ag's filled d levels too high, so such a compound's gap is typically 0.6 to 1.1 eV too narrow, and can close."], "structure": {"cell": {"a": 9.224, "b": 9.761, "c": 10.674, "alpha": 113.67, "beta": 95.87, "gamma": 104.85}, "sites": [["Ag", "2i", 0.0853, 0.4975, 0.1926], ["C", "2i", 0.0698, 0.294, 0.5678], ["C", "2i", 0.1208, 0.1824, 0.4739], ["C", "2i", 0.1328, 0.4542, 0.598], ["C", "2i", 0.1341, 0.7131, 0.7121], ["C", "2i", 0.2379, 0.2264, 0.409], ["C", "2i", 0.2508, 0.4997, 0.5323], ["C", "2i", 0.2494, 0.7679, 0.6488], ["C", "2i", 0.3025, 0.3824, 0.4387], ["C", "2i", 0.3023, 0.9292, 0.6794], ["C", "2i", 0.3086, 0.6593, 0.5602], ["C", "2i", 0.3153, 0.2944, 0.1052], ["C", "2i", 0.3499, 0.069, 0.7093], ["C", "2i", 0.3532, 0.3455, 0.8075], ["C", "2i", 0.3755, 0.6286, 0.912], ["C", "2i", 0.3816, 0.1781, 0.0541], ["C", "2i", 0.4034, 0.4541, 0.1528], ["C", "2i", 0.42, 0.7181, 0.2526], ["C", "2i", 0.4228, 0.2316, 0.7524], ["C", "2i", 0.439, 0.5057, 0.8546], ["C", "2i", 0.4631, 0.7832, 0.9553], ["O", "2i", 0.0291, 0.3574, 0.9266], ["O", "2i", 0.1024, 0.8252, 0.0231], ["O", "2i", 0.1442, 0.8539, 0.2381], ["N", "2i", 0.0739, 0.7764, 0.1123], ["N", "2i", 0.0795, 0.5646, 0.6891], ["N", "2i", 0.3363, 0.5688, 0.206], ["H", "2i", 0.0192, 0.7393, 0.3805], ["H", "2i", 0.0712, 0.0583, 0.4477], ["H", "2i", 0.0888, 0.7964, 0.785], ["H", "2i", 0.1948, 0.2652, 0.1103], ["H", "2i", 0.2347, 0.3138, 0.8171], ["H", "2i", 0.2738, 0.135, 0.3343], ["H", "2i", 0.2566, 0.598, 0.9209], ["H", "2i", 0.3119, 0.0561, 0.0199], ["H", "2i", 0.3622, 0.8053, 0.2928], ["H", "2i", 0.3919, 0.4179, 0.3889], ["H", "2i", 0.3983, 0.6964, 0.5112], ["H", "2i", 0.4127, 0.8757, 0.9997]], "relaxed_in": "r²SCAN+rVV10", "starting_structure": "a measured one from the Crystallography Open Database"}, "values": {"refractive_index_at_long_wavelengths": 1.94, "electronic_permittivity": 3.87, "refractive_index_at_589_nm": 2.07, "refractive_index_at_589_nm_by_polarisation": {"at 34° from c": 1.62, "at 28° from a": 1.97, "nearly perpendicular to the ac plane": 2.62}, "birefringence_at_long_wavelengths": 0.769, "birefringence_at_589_nm": 0.999, "abbe_number": 8.1, "onset_of_direct_absorption_at_1_per_μm_eV": 3.01, "onset_above_band_gap_eV": 0.13, "onset_of_direct_absorption_at_10_per_μm_eV": 3.24, "direct_absorption_at_589_nm_per_μm": 0, "efficiency_of_an_ideal_solar_cell_0.5_μm_thick_by_direct_absorption_percent": 4.2}, "ground_state": {"method": "r²SCAN+rVV10", "program": "dft", "energy_above_hull_meV_per_atom": 374, "magnetic_order": "none"}, "notes_on_the_results": {"notes": ["Every transition is moved up by 0.84 eV, which makes the least direct gap 3.01 eV, as in HSE06. The band gap in HSE06 is 2.87 eV, and without phonons nothing is absorbed between the two.", "The transition across r²SCAN+rVV10's least direct gap, at the zone-boundary point k = (0.5, −0.5, 0.5), is forbidden or nearly so: its Kane energy 2|p|²/m is under 0.01 eV. The first transition at that point whose mean Kane energy is 1 eV or more lies 0.27 eV higher.", "Some polarisation reaches 1 per μm at 3.01 eV, and at 3.27 eV all of them do, a spread of 0.26 eV. The first polarisation lies at 36° from b and the last at 42° from a, 88° apart.", "Up to 10 eV, the mean ε₂, smoothed by 0.1 eV, has 6 peaks, of which the lowest in energy and the most prominent are 5.3 at 3.4 eV, 5.4 at 4.4 eV, 3.7 at 5.2 eV and 2.6 at 6.3 eV.", "The mean indices, the absorption, its onsets and the efficiency are from n and k averaged over the three principal polarisations, whose permittivities are the eigenvalues of the complex tensor. The electronic permittivity is the mean of those eigenvalues in the static limit, and so needn't be the mean index squared.", "Sunlight (AM1.5G) offers 2.6 mA/cm² above the band gap of 2.87 eV, of which a film 500 nm thick on a mirror, with no reflection at its front, absorbs 1.8 by direct transitions. With only the radiative loss of a perfect absorber with that gap, a film's efficiency would be 4.2%."]}, "run_times": {"this_property": ["HSE06 single point with band energies (78 atoms, 12 k-points, bands at 8 k-points): 45 s on 32 vCPUs (AMD EPYC).", "r²SCAN+rVV10 single point with independent-particle optics (78 atoms, 3×3×3 k-mesh, 339 bands, k·p interpolation between the k-points): 84 s on 16 vCPUs (AMD EPYC).", "r²SCAN+rVV10 single point with independent-particle optics (78 atoms, 3×3×3 k-mesh, 1 k-point for the optics, 102 empty bands): 55 s on 16 vCPUs (AMD EPYC).", "Together these used 61 vCPU-minutes."]}}